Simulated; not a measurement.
{"material": "amorphous Al₈₄Nb₁₆ oxide", "family": "amorphous high-κ oxides", "design": {"base": "Al", "second": "Nb", "second_percent": 16, "third": null, "third_percent": 0, "fourth": null, "fourth_percent": 0, "nitrogen": 0}, "nominal_atomic_percent": {"Al": 31.58, "Nb": 6.02, "O": 62.41}, "method": "One cell of this glass, which learned potentials quenched from the melt and DFT then relaxed. One cell's values scatter about the glass's. Springs kept the hot anions from pairing. So fast a quench leaves more disorder than a real glass has, and the composition may really crystallise or unmix. VASP then calculated the cells in r²SCAN+rVV10 at one k-point, without spin. A cell counts as relaxed if no force is over 0.15 eV/Å. A learned potential proposes how the ions follow a strain or a field, and directions in which it slides are pinned. That can leave one cell's modulus a fifth too high. The moduli are Voigt's averages, an upper bound. Neighbours are counted within 1.32 times the cation's usual distance to its three nearest anions, and their means are over the cations. The mean bond length averages each kind of bond's median. The formation energy is from the elements' crystals and molecules, whose runs had their own cutoff and k-meshes, with no correction. The electrons' responses are plain r²SCAN's. The spectrum is of independent electrons on a finer mesh, with the empty bands raised by HSE06's shift. Tauc's line is fitted where α is 30,000 to 200,000 per cm, and no gap is given where it ends well below the cells' lowest transitions. The index is at 633 nm, from ε∞ in a finite field, with that spectrum's dispersion.", "check_against_measurements": {"summary": "Against measurements on dense films and bulk glasses of oxides and oxynitrides, this method's mean error, and its root-mean-square error in a change, were: density 1% low and 5% (45 cases); Young's modulus 18% low and 21% (29 cases); index 1% high and 3% (34 cases); dielectric constant κ 3% low and 37% (76 cases); Tauc gap 13% low and 23% (31 cases, and 1 with no value). Over amorphous materials of all sorts, they were 1% high and 2% for 50 bond lengths, and 1% high and 13% for 53 coordination numbers. No formation energy or thermal conductivity was compared.", "properties": {"density": {"bar": "met", "least_change_taken_as_resolved": "12%"}, "Young's modulus": {"bar": "missed, with an error in a change of 21% (23% among films), against a bar of 11% and 64% for predicting no change", "least_change_taken_as_resolved": "26%"}, "refractive index": {"bar": "missed, with an error in a change of 4.1% among films, against a bar of 3.5% and 19% for predicting no change", "least_change_taken_as_resolved": "7%"}, "dielectric constant κ": {"bar": "missed, with an error in a change of 37% (45% among films), against a bar of 15% and 90% for predicting no change", "least_change_taken_as_resolved": "57%"}, "Tauc gap": {"bar": "missed, with an error in a change of 23%, against a bar of 9% and 39% for predicting no change", "least_change_taken_as_resolved": "26%"}, "mean bond length": {"bar": "missed, with an error in a change of 2.7% among films, against a bar of 2% and 22% for predicting no change", "least_change_taken_as_resolved": "4%"}, "mean coordination number": {"bar": "missed, with an error in a change of 13% (15% among films), against a bar of 10% and 69% for predicting no change", "least_change_taken_as_resolved": "17%"}}}, "atoms_in_the_cell": {"Al": 32, "Nb": 6, "O": 63}, "density_g_per_cm3": 3.671, "youngs_modulus_gpa": 170.833, "mean_coordination": 5.026, "mean_bond_length_angstrom": 1.866, "formation_energy_ev_per_atom": -3.153, "static_dielectric_constant": 10.056, "refractive_index": 1.816, "tauc_gap_ev": 4.528, "bulk_modulus_gpa": 121.576, "shear_modulus_gpa": 67.48, "electronic_dielectric_constant": 3.214, "hse06_gap_between_levels_at_gamma_ev": 4.642, "failures": [], "structure_from_the_learned_potential": {"cubic_cell_side_angstrom": 10.332, "positions_angstrom": {"Al": [[4.822, 5.24, 9.36], [2.824, 6.112, 1.104], [6.548, 8.312, 7.954], [2.339, 3.58, 9.298], [8.17, 1.152, 3.68], [2.555, 1.644, 3.578], [3.427, 9.629, 4.42], [5.199, 1.584, 2.533], [5.094, 3.234, 7.654], [6.352, 3.709, 1.147], [5.494, 10.286, 10.05], [2.816, 1.013, 0.441], [7.792, 6.305, 5.957], [0.214, 9.9, 4.211], [5.999, 4.72, 3.793], [10.318, 7.15, 10.279], [5.086, 5.676, 6.321], [0.358, 2.71, 4.794], [7.838, 1.516, 0.747], [2.919, 8.472, 10.084], [0.168, 10.291, 10.139], [5.436, 7.275, 0.696], [7.898, 8.468, 0.394], [2.488, 3.328, 6.363], [3.968, 0.091, 7.824], [3.873, 7.036, 3.59], [8.89, 3.969, 2.766], [8.148, 6.671, 2.615], [9.211, 4.165, 9.978], [5.565, 1.053, 5.54], [0.363, 1.993, 7.897], [1.219, 3.409, 1.422]], "Nb": [[0.272, 5.508, 7.433], [9.756, 8.891, 7.496], [0.829, 6.706, 3.973], [2.43, 7.985, 6.726], [8.072, 3.162, 6.222], [6.708, 8.957, 3.922]], "O": [[7.368, 5.002, 2.565], [9.653, 2.118, 6.469], [7.606, 7.173, 4.29], [4.332, 1.065, 4.216], [1.842, 5.02, 8.275], [2.084, 2.435, 7.856], [1.127, 6.557, 5.876], [7.073, 1.888, 5.018], [6.826, 7.864, 1.911], [10.124, 3.417, 8.719], [4.287, 6.679, 1.946], [6.367, 7.092, 6.676], [9.508, 0.996, 0.687], [7.74, 3.302, 0.028], [6.878, 2.783, 7.534], [0.92, 4.143, 6.005], [4.735, 8.662, 3.638], [3.476, 1.482, 1.987], [8.003, 9.294, 7.567], [2.86, 9.013, 8.386], [4.532, 8.955, 0.501], [4.832, 5.877, 4.474], [3.426, 9.684, 6.202], [6.51, 0.368, 2.959], [9.953, 1.211, 4.071], [9.129, 3.547, 4.442], [6.728, 7.64, 9.632], [5.663, 5.009, 7.879], [0.877, 7.511, 8.069], [5.487, 9.632, 8.33], [6.205, 9.73, 5.515], [1.65, 2.277, 0.102], [1.376, 2.948, 3.072], [4.115, 3.603, 9.16], [1.658, 7.319, 0.483], [7.226, 10.145, 0.208], [4.095, 4.009, 6.287], [8.769, 4.897, 6.805], [5.433, 3.388, 2.796], [2.219, 6.041, 2.926], [1.82, 9.898, 0.34], [4.71, 1.547, 6.995], [0.437, 9.373, 5.965], [1.952, 10.297, 3.698], [9.937, 4.106, 1.291], [0.181, 0.333, 8.399], [3.721, 6.782, 6.88], [9.691, 5.789, 9.332], [2.655, 7.908, 4.63], [0.264, 8.3, 3.386], [2.297, 4.544, 0.597], [5.815, 5.24, 0.453], [9.168, 7.202, 6.719], [9.662, 5.762, 3.332], [9.046, 7.226, 1.192], [9.594, 8.732, 9.738], [3.997, 0.85, 9.51], [8.062, 2.378, 2.387], [8.509, 9.679, 3.915], [5.932, 1.838, 0.858], [3.908, 6.681, 9.873], [6.801, 4.741, 5.386], [2.038, 2.087, 5.228]]}}, "structure_relaxed_by_dft": {"cubic_cell_side_angstrom": 10.318, "positions_angstrom": {"Al": [[4.837, 5.246, 9.346], [2.826, 6.101, 1.105], [6.542, 8.312, 7.941], [2.355, 3.583, 9.281], [8.152, 1.137, 3.668], [2.541, 1.642, 3.562], [3.419, 9.616, 4.409], [5.184, 1.565, 2.535], [5.097, 3.235, 7.638], [6.338, 3.686, 1.148], [5.492, 10.311, 10.05], [2.804, 1.02, 0.432], [7.779, 6.288, 5.959], [0.213, 9.876, 4.212], [5.995, 4.707, 3.788], [10.317, 7.145, 10.246], [5.074, 5.681, 6.319], [0.354, 2.699, 4.786], [7.834, 1.503, 0.749], [2.93, 8.463, 10.078], [0.172, 10.281, 10.137], [5.438, 7.282, 0.696], [7.898, 8.459, 0.395], [2.486, 3.333, 6.337], [3.968, 0.097, 7.813], [3.862, 7.025, 3.584], [8.88, 3.961, 2.759], [8.154, 6.655, 2.609], [9.169, 4.164, 9.945], [5.557, 1.045, 5.532], [0.365, 1.997, 7.888], [1.2, 3.405, 1.407]], "Nb": [[0.259, 5.499, 7.422], [9.745, 8.885, 7.5], [0.832, 6.68, 3.98], [2.425, 7.985, 6.728], [8.073, 3.142, 6.216], [6.693, 8.923, 3.923]], "O": [[7.359, 4.99, 2.563], [9.662, 2.099, 6.443], [7.615, 7.149, 4.287], [4.325, 1.056, 4.204], [1.814, 5.02, 8.298], [2.076, 2.457, 7.836], [1.122, 6.561, 5.885], [7.067, 1.873, 5.014], [6.827, 7.845, 1.911], [10.052, 3.416, 8.668], [4.282, 6.686, 1.939], [6.351, 7.097, 6.658], [9.504, 0.982, 0.73], [7.714, 3.278, 0.023], [6.872, 2.774, 7.529], [0.922, 4.153, 5.975], [4.722, 8.659, 3.618], [3.463, 1.485, 1.978], [7.992, 9.305, 7.545], [2.862, 9.004, 8.378], [4.54, 8.961, 0.509], [4.837, 5.877, 4.469], [3.42, 9.675, 6.193], [6.504, 0.357, 2.959], [9.931, 1.2, 4.067], [9.108, 3.534, 4.436], [6.727, 7.629, 9.619], [5.679, 5.011, 7.867], [0.866, 7.507, 8.085], [5.488, 9.635, 8.327], [6.181, 9.708, 5.51], [1.633, 2.279, 0.081], [1.349, 2.935, 3.056], [4.122, 3.613, 9.144], [1.665, 7.309, 0.483], [7.229, 10.13, 0.204], [4.09, 4.02, 6.281], [8.752, 4.891, 6.791], [5.43, 3.367, 2.795], [2.221, 6.021, 2.922], [1.822, 9.882, 0.341], [4.702, 1.555, 6.977], [0.454, 9.353, 5.967], [1.945, 10.28, 3.687], [9.905, 4.098, 1.267], [0.196, 0.34, 8.402], [3.708, 6.766, 6.883], [9.652, 5.789, 9.317], [2.654, 7.898, 4.628], [0.267, 8.275, 3.393], [2.301, 4.531, 0.602], [5.805, 5.225, 0.466], [9.139, 7.192, 6.735], [9.658, 5.73, 3.328], [9.053, 7.223, 1.191], [9.576, 8.728, 9.719], [3.982, 0.861, 9.489], [8.035, 2.378, 2.384], [8.492, 9.65, 3.912], [5.91, 1.804, 0.85], [3.918, 6.687, 9.853], [6.794, 4.719, 5.382], [2.042, 2.086, 5.211]]}}, "run_times": ["melt and quench on the learned potential PET-MAD-S 1.6 (with VASP's single points, to correct its pressure), 6 runs (101 atoms): 6,741 to 7,530 s each on 4 vCPUs (AMD EPYC).", "r²SCAN+rVV10 relaxation in VASP, 6 runs (101 atoms): 221 to 521 s each on 16 vCPUs (AMD EPYC, Intel Xeon).", "r²SCAN response to a field in VASP, 4 runs (101 atoms): 921 to 1,797 s each on 16 vCPUs (AMD EPYC).", "r²SCAN+rVV10 force constants in VASP, 4 runs (101 atoms): 403 to 624 s each on 16 vCPUs (AMD EPYC, Intel Xeon).", "r²SCAN+rVV10 elastic constants in VASP, 6 runs (101 atoms): 590 to 994 s each on 16 vCPUs (AMD EPYC, Intel Xeon).", "HSE06 levels in VASP, 4 runs (101 atoms): 103 to 301 s each on 16 vCPUs (AMD EPYC, Intel Xeon).", "r²SCAN optical spectrum in VASP, 4 runs (101 atoms): 415 to 740 s each on 16 vCPUs (AMD EPYC, Intel Xeon)."]}